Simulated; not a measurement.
{"formula": "Rb3RuO3", "space_group": "Cmcm", "property": "electric field gradients and quadrupole couplings", "method": {"name": "r²SCAN", "program": "dft", "known_error": "In our tests on 74 crystals, none a known magnet or with a U, 83 quadrupole couplings lay typically 10% from the measured ones, but small ones can be far off, and in four salts with nearly degenerate d orbitals Fe's Mössbauer splittings were mostly 1.6 to 3 times too large."}, "notes": ["The gradients are for atoms at rest. Vzz is the tensor's principal value of largest size. A coupling is the size of eQVzz/h, for the isotope's tabulated quadrupole moment Q (Stone, IAEA, INDC(NDS)-0833, 2021). A site's number counts its element's sites in the structure's order.", "The gradients are those of the magnetic state, whose order, uneven filling of the orbitals or slight distortion can give a site a gradient or an asymmetry that the structure's symmetry forbids. Where it makes a site's atoms differ, the largest is given. An NQR line leaves out the hyperfine field of that order, which would split it.", "The remaining notes are on the crystal's structure and ground state.", "r²SCAN can choose the wrong magnetic order, or give one to a crystal that really has none."], "caution": "Some of these results are doubtful; see the notes after them.", "values": {"sites": {"Rb1": {"Vzz_1e21_V_per_m2": -6.46, "asymmetry": 0.2, "Vzz_axis": "along c (towards a neighbouring O)", "isotope": "87Rb", "quadrupole_coupling_size_MHz": 20.8, "highest_NQR_line_MHz": 10.5}, "Rb2": {"Vzz_1e21_V_per_m2": 5.08, "asymmetry": 0.4, "Vzz_axis": "at 43° to its shortest bond (to O)", "isotope": "87Rb", "quadrupole_coupling_size_MHz": 16.4, "highest_NQR_line_MHz": 8.41}, "Ru": {"Vzz_1e21_V_per_m2": -20.0, "asymmetry": 0.45, "isotope": "101Ru", "quadrupole_coupling_size_MHz": 223, "highest_NQR_line_MHz": 64.4}, "O1": {"Vzz_1e21_V_per_m2": -9.77, "asymmetry": 0.69, "isotope": "17O", "quadrupole_coupling_size_MHz": 6.05, "highest_NQR_line_MHz": 1.69}, "O2": {"Vzz_1e21_V_per_m2": 4.95, "asymmetry": 0.99, "isotope": "17O", "quadrupole_coupling_size_MHz": 3.07, "highest_NQR_line_MHz": 0.812}}}, "structure": {"cell": {"a": 9.418, "b": 11.452, "c": 5.821}, "sites": [["Rb", "4c", 0, 0.1086, 0.25], ["Rb", "8g", 0.2018, 0.3856, 0.25], ["Ru", "4c", 0, 0.7007, 0.25], ["O", "4c", 0, 0.8644, 0.25], ["O", "8g", 0.176, 0.6376, 0.25]], "relaxed_in": "r²SCAN", "starting_structure": "a calculated one from the Alexandria database"}, "ground_state": {"method": "r²SCAN", "program": "dft", "energy_above_hull_meV_per_atom": 0, "magnetic_order": "antiferromagnetic"}, "notes_on_the_results": {"notes": ["Where the asymmetry is near 1, Vzz's sign and axis say little.", "The remaining notes are on the crystal's structure and ground state.", "Without a U, the gap in r²SCAN of a compound with moments on an open d shell can be several times too narrow.", "The ground state leaves out spin–orbit coupling, which is strong on Ru, and can change or remove the moments, and with them the order and any gap."]}, "run_times": {"this_property": ["r²SCAN single point with electric field gradients (14 atoms, 120 k-points, spin-polarised): 31 s on 16 vCPUs (Intel Xeon)."]}}